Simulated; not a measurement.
{"formula": "Zn5Se4S", "space_group": "R3m", "property": "point defect", "of": {"defect": "Al on Zn's site", "site": ["Zn", "3a", 0, 0, 0.1978]}, "method": {"name": "HSE06 supercell at one k-point, with the atoms held where r²SCAN left them after a search in PBEsol, and corrected for its size", "program": "VASP 6.6.1, with our DFT code for the band gap and the permittivities, and pydefect 0.10.1 for the correction", "known_error": "Twenty donors' levels were 0.13 eV from measured ones on average, but the eight deeper than 0.1 eV were 0.3 off and the worst 1.2."}, "notes": ["Only the nearest neighbours are listed, so longer bonds may be left out.", "The remaining notes are on the crystal's structure and ground state.", "The gap in r²SCAN is typically 20 to 30% too narrow, by our tests."], "caution": "Some of these results are doubtful; see the notes after them.", "structure": {"cell": {"a": 3.967, "c": 48.6}, "sites": [["Zn", "3a", 0, 0, 0], ["Zn", "3a", 0, 0, 0.1978], ["Zn", "3a", 0, 0, 0.3956], ["Zn", "3a", 0, 0, 0.5988], ["Zn", "3a", 0, 0, 0.7968], ["Se", "3a", 0, 0, 0.1474], ["Se", "3a", 0, 0, 0.5484], ["Se", "3a", 0, 0, 0.7464], ["Se", "3a", 0, 0, 0.9495], ["S", "3a", 0, 0, 0.3476]], "relaxed_in": "r²SCAN", "starting_structure": "a calculated one from the Materials Project"}, "values": {"host_band_gap_eV": 2.45, "stable_charges": [1, 0], "transition_levels": [{"charges": "+1/0", "above_valence_band_eV": 2.43, "below_conduction_band_eV": 0.02, "kind": "shallow donor"}]}, "ground_state": {"method": "r²SCAN", "program": "our DFT code", "energy_above_hull_meV_per_atom": 8, "magnetic_order": "none"}, "repeats": [{"of": "the study of a defect in HSE06", "report": ["Our DFT code repeated one HSE06 run for each charge that counts, on the structure that was picked from VASP's runs, with its own PAW files. Counting from the valence-band top, it has (+1/0) shallow, about 0.024 eV from the conduction-band bottom by a hydrogen-like model (shallow, about 0.024 eV from the conduction-band bottom by a hydrogen-like model). VASP's values are in brackets. Any hydrogen-like estimate comes from our DFT code's own mass. The gap, the step from the supercell's k-point to the true valence-band top and the permittivity weren't repeated. Our DFT code's orbitals weren't examined, so VASP's runs decide which states count. A shallow level is a hydrogen-like estimate, and the search for a deeper state wasn't repeated.", "VASP finds no acceptor level, and the states that our DFT code repeated give none.", "The repeat doesn't remove any doubt that the notes give."], "run_times": {"this_calculation": ["Our DFT code, HSE06 single point, 2 runs (70 atoms, 1 k-point): 2.0 min and 2.7 min (charged cell) on 16 vCPUs (AMD EPYC).", "pydefect, finite-size charge corrections: 3 s on 4 vCPUs (AMD EPYC).", "Our DFT code, r²SCAN single point with band energies (10 atoms, 100 k-points, bands at 26 k-points): 17 s on 4 vCPUs (AMD EPYC).", "Together these used 77 vCPU-minutes."]}}], "notes_on_the_results": {"notes": ["Charges from +1 to −1 were calculated, in a supercell of 70 atoms whose images lie 10.5 Å apart. There, at one mean-value k-point, away from Γ, VASP relaxed twelve defect structures with PBEsol, and then, with r²SCAN, the best at each charge that the defect held. A relaxation stops, often at its first step in the second functional, once it is predicted to gain under 4 meV more in the first or 8 meV in the second, and that gain is counted. One that runs out of steps may have up to 50 meV left. The size correction (after Kumagai and Oba) uses a static permittivity of 9.3 to 9.4 by axis. Of three sites it is on the one that is lowest at a charge of +1, by 0.00 and 0.01 eV in PBEsol. Its other charges were started only there, and on another site its levels may differ. Of the five sites that Zn has, only three were calculated.", "VASP then ran HSE06 on two of the defect's structures and on the perfect cell, with the atoms held. Those are the states that were stable in r²SCAN or might become so, and the hybrid hasn't tested any other charge. The valence-band top is the perfect cell's highest level, moved by r²SCAN's step from its k-point to the true top, and the gap of 2.5 eV is HSE06's by our DFT code.", "As the Fermi level rises through the gap, the defect's charge goes from +1 to 0. (+1/0) is shallow: no deeper state of its electron was found, and a hydrogen-like model with a calculated band mass of 0.15 free-electron masses binds it by roughly 0.024 eV. No negative state was found to be stable in the gap.", "Counting from the valence-band top, the study from r²SCAN's energies, in the same gap, has (+1/0) shallow, about 0.024 eV from the conduction-band bottom by a hydrogen-like model.", "At a charge of +1, it has 4 Se at 2.39 Å, where Zn had 4 Se at 2.44 Å.", "In HSE06 some of the charge is in a band at a charge of 0, so that state is left out.", "These further numbers aren't settled. A state at a charge of 0 isn't counted, since some of the charge is in a band. If it is counted, then by HSE06's own states, at +1 and 0, (+1/0) lies 0.90 eV inside the conduction band. The energy of so spread an electron depends on the cell. At its one k-point, the perfect crystal's lowest empty level lies 1.14 eV above the conduction-band bottom, and the electron gains up to 0.08 eV by exchange with itself.", "A shallow level's depth isn't the hybrid's own, since the model takes its mass and permittivity from the study in r²SCAN. HSE06 often makes so wide a gap too narrow, by a few tenths of an eV or, in the widest, by over 2 eV, so levels may lie further from one edge or both than is given, and one just inside the true gap may be missed."]}, "run_times": {"this_property": ["Our DFT code, r²SCAN single point (10 atoms, 49 k-points): 9 s on 4 vCPUs (AMD EPYC).", "Our DFT code, HSE06 single point (10 atoms, 49 k-points): 25 s on 16 vCPUs (AMD EPYC).", "Our DFT code, r²SCAN single point with band energies (10 atoms, 100 k-points, bands at 4 k-points): 13 s on 4 vCPUs (AMD EPYC).", "Our DFT code, r²SCAN DFPT Γ-point phonons, permittivity and Born charges with their ground state (10 atoms, 100 k-points, further k-points of its own for the field's response): 76 s on 16 vCPUs (AMD EPYC).", "pydefect, finite-size charge corrections, 13 runs: 2 to 3 s each on 4 vCPUs (AMD EPYC), summing to 32 s.", "Its runs, timed or not, include those on the perfect crystal, and the semilocal search for the defect's structures."]}}